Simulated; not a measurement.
{"material": "amorphous Be₀.₈La₀.₂O₀.₆₇N₀.₂₉ on 4H-SiC", "family": "amorphous insulators on GaN and silicon carbide", "design": {"channel": "4H-SiC", "host": "Be", "guest": "La", "share": 0.2, "nitrogen": 0.3}, "what": "one periodic stack of amorphous Be₀.₈La₀.₂O₀.₆₇N₀.₂₉ and 4H-SiC(0001), with two interfaces", "formula": "Be52La13C120H24N21O52Si120", "method": "Quenched from the melt with the learned potential PET-MAD, and partly relaxed in r²SCAN with the channel's inner planes held. The barriers use this stack's line-up, HSE06 edges for the channel, and dielectric-dependent PBE0 edges for the vibrating glass. The channel is two mirrored halves, whose backs are capped with hydrogen and face each other across a gap.", "check_against_measurements": {"summary": "Barriers for holes were compared with 18 photoemission values from three groups, mostly of simple oxides on GaN. A change of insulator within one group's values was 0.63 eV off, against 1.03 eV for predicting no change, but among the metal oxides alone it was hardly better than predicting no change. Barriers for electrons failed the same check (1.6 eV off, no better than no change), and oxynitrides, the interface's own dipole and the other properties are unchecked.", "properties": {"barrier for holes": {"bar": "missed, with an error in a change of 0.63 eV, where 0.5 was allowed and predicting no change gives 1.03", "least_change_taken_as_resolved": "0.65 eV"}}, "failed": {"barrier for electrons": "an error in a change of 1.63 eV, against a bar of 0.50 and 1.60 for predicting no change"}}, "known_limit": "Against 12 measured cases on GaN and SiC, ten of this method's conduction edges were within about 0.8 eV, as often high as low. MgO's was about 3 eV too low, and that of an oxide of Al and Ti 1.5 eV too high. So a change in the barrier for electrons between insulators was no better than predicting none.", "caveats": ["By our own rule, a cell is partly crystallised if its cations' strongest Bragg peak is over half a perfect crystal's. Glassy ones have 0.15 to 0.4 of it, and some lie between.", "The hybrid's gaps of these glasses can miss those of real films by about 2 eV either way. Silica's is 9.9 eV against a measured 8.9 (Afanas'ev and Stesmans, 2000), and MgO's barriers on GaN are 2.3 eV for holes and 0.1 for electrons, against a measured 1.2 and 2.8 (Supardan and colleagues, 2019)."], "quench_ps": 14.1, "partly_crystallised": false, "strongest_bragg_peak_of_the_cations": 0.147, "barriers_ev": {"electrons": 0.629, "holes": 1.377}, "r2scan_gap_at_one_k_point_ev": 2.899, "largest_force_left_ev_angstrom": 0.034, "structure_from_learned_potential": {"lattice_angstrom": [[9.228, 5.328, 0.0], [-9.228, 5.328, 0.0], [0.0, 0.0, 44.188]], "sites_fractional": [["Si", 0.0005, 0.5054, 0.6214], ["Si", 0.1763, 0.8454, 0.6217], ["Si", 0.0103, 0.0074, 0.621], ["Si", 0.1733, 0.3365, 0.6215], ["Si", 0.3357, 0.6645, 0.622], ["Si", 0.3408, 0.1744, 0.6199], ["Si", 0.5075, 0.504, 0.6193], ["Si", 0.6699, 0.8332, 0.6195], ["Si", 0.5018, 0.0056, 0.6195], ["Si", 0.6732, 0.3407, 0.6182], ["Si", 0.8401, 0.675, 0.6204], ["Si", 0.8339, 0.171, 0.6205], ["C", 0.1711, 0.6711, 0.608], ["C", 0.3387, 0.0067, 0.605], ["C", 0.1717, 0.172, 0.6056], ["C", 0.3383, 0.5028, 0.6063], ["C", 0.5015, 0.8352, 0.6073], ["C", 0.5061, 0.3386, 0.605], ["C", 0.6715, 0.6701, 0.6049], ["C", 0.8383, 0.0046, 0.6077], ["C", 0.6697, 0.1706, 0.6054], ["C", 0.8386, 0.507, 0.6052], ["C", 0.0064, 0.8399, 0.6061], ["C", 0.0036, 0.3379, 0.6076], ["Si", 0.1673, 0.6673, 0.5642], ["Si", 0.3336, 0.0009, 0.563], ["Si", 0.1673, 0.1673, 0.5633], ["Si", 0.3339, 0.5004, 0.5635], ["Si", 0.4994, 0.833, 0.5636], ["Si", 0.5008, 0.334, 0.5627], ["Si", 0.6674, 0.6669, 0.5628], ["Si", 0.8346, 0.0009, 0.5637], ["Si", 0.6669, 0.1672, 0.5628], ["Si", 0.8345, 0.5015, 0.5629], ["Si", 0.0013, 0.8346, 0.5635], ["Si", 0.0006, 0.3342, 0.5639], ["C", 0.1667, 0.5, 0.5491], ["C", 0.3333, 0.8333, 0.5491], ["C", 0.1667, 1.0, 0.5491], ["C", 0.3333, 0.3333, 0.5491], ["C", 0.5, 0.6667, 0.5491], ["C", 0.5, 0.1667, 0.5491], ["C", 0.6667, 0.5, 0.5491], ["C", 0.8333, 0.8333, 0.5491], ["C", 0.6667, 1.0, 0.5491], ["C", 0.8333, 0.3333, 0.5491], ["C", 0.0, 0.6667, 0.5491], ["C", 0.0, 0.1667, 0.5491], ["Si", 0.1667, 0.5, 0.5062], ["Si", 0.3333, 0.8333, 0.5062], ["Si", 0.1667, 1.0, 0.5062], ["Si", 0.3333, 0.3333, 0.5062], ["Si", 0.5, 0.6667, 0.5062], ["Si", 0.5, 0.1667, 0.5062], ["Si", 0.6667, 0.5, 0.5062], ["Si", 0.8333, 0.8333, 0.5062], ["Si", 0.6667, 1.0, 0.5062], ["Si", 0.8333, 0.3333, 0.5062], ["Si", 0.0, 0.6667, 0.5062], ["Si", 0.0, 0.1667, 0.5062], ["C", 0.1667, 0.6667, 0.4919], ["C", 0.3333, 0.0, 0.4919], ["C", 0.1667, 0.1667, 0.4919], ["C", 0.3333, 0.5, 0.4919], ["C", 0.5, 0.8333, 0.4919], ["C", 0.5, 0.3333, 0.4919], ["C", 0.6667, 0.6667, 0.4919], ["C", 0.8333, 0.0, 0.4919], ["C", 0.6667, 0.1667, 0.4919], ["C", 0.8333, 0.5, 0.4919], ["C", 0.0, 0.8333, 0.4919], ["C", 0.0, 0.3333, 0.4919], ["Si", 0.1667, 0.6667, 0.4492], ["Si", 0.3333, 0.0, 0.4492], ["Si", 0.1667, 0.1667, 0.4492], ["Si", 0.3333, 0.5, 0.4492], ["Si", 0.5, 0.8333, 0.4492], ["Si", 0.5, 0.3333, 0.4492], ["Si", 0.6667, 0.6667, 0.4492], ["Si", 0.8333, 0.0, 0.4492], ["Si", 0.6667, 0.1667, 0.4492], ["Si", 0.8333, 0.5, 0.4492], ["Si", 0.0, 0.8333, 0.4492], ["Si", 0.0, 0.3333, 0.4492], ["C", 1.0, 0.5, 0.4351], ["C", 0.1667, 0.8333, 0.4351], ["C", 0.0, 0.0, 0.4351], ["C", 0.1667, 0.3333, 0.4351], ["C", 0.3333, 0.6667, 0.4351], ["C", 0.3333, 0.1667, 0.4351], ["C", 0.5, 0.5, 0.4351], ["C", 0.6667, 0.8333, 0.4351], ["C", 0.5, 1.0, 0.4351], ["C", 0.6667, 0.3333, 0.4351], ["C", 0.8333, 0.6667, 0.4351], ["C", 0.8333, 0.1667, 0.4351], ["Si", 1.0, 0.5, 0.3922], ["Si", 0.1667, 0.8333, 0.3922], ["Si", 0.0, 0.0, 0.3922], ["Si", 0.1667, 0.3333, 0.3922], ["Si", 0.3333, 0.6667, 0.3922], ["Si", 0.3333, 0.1667, 0.3922], ["Si", 0.5, 0.5, 0.3922], ["Si", 0.6667, 0.8333, 0.3922], ["Si", 0.5, 1.0, 0.3922], ["Si", 0.6667, 0.3333, 0.3922], ["Si", 0.8333, 0.6667, 0.3922], ["Si", 0.8333, 0.1667, 0.3922], ["C", 0.1667, 0.6667, 0.378], ["C", 0.3333, 0.0, 0.378], ["C", 0.1667, 0.1667, 0.378], ["C", 0.3333, 0.5, 0.378], ["C", 0.5, 0.8333, 0.378], ["C", 0.5, 0.3333, 0.378], ["C", 0.6667, 0.6667, 0.378], ["C", 0.8333, 0.0, 0.378], ["C", 0.6667, 0.1667, 0.378], ["C", 0.8333, 0.5, 0.378], ["C", 0.0, 0.8333, 0.378], ["C", 0.0, 0.3333, 0.378], ["H", 0.1667, 0.6667, 0.3538], ["H", 0.3333, 0.0, 0.3538], ["H", 0.1667, 0.1667, 0.3538], ["H", 0.3333, 0.5, 0.3538], ["H", 0.5, 0.8333, 0.3538], ["H", 0.5, 0.3333, 0.3538], ["H", 0.6667, 0.6667, 0.3538], ["H", 0.8333, 0.0, 0.3538], ["H", 0.6667, 0.1667, 0.3538], ["H", 0.8333, 0.5, 0.3538], ["H", 0.0, 0.8333, 0.3538], ["H", 0.0, 0.3333, 0.3538], ["Si", 0.0008, 0.5054, 0.0015], ["Si", 0.1701, 0.8367, 0.0], ["Si", 0.0012, 0.9977, 0.0016], ["Si", 0.1625, 0.3323, 0.9999], ["Si", 0.3283, 0.669, 0.9985], ["Si", 0.3306, 0.1664, 0.9989], ["Si", 0.4969, 0.4957, 0.9979], ["Si", 0.6602, 0.8353, 1.0], ["Si", 0.4999, 0.0079, 0.9983], ["Si", 0.6656, 0.3342, 0.0016], ["Si", 0.8357, 0.6712, 0.002], ["Si", 0.8329, 0.1712, 0.0001], ["C", 0.1663, 0.6688, 0.015], ["C", 0.3342, 0.0037, 0.0142], ["C", 0.1652, 0.1685, 0.0142], ["C", 0.3321, 0.501, 0.012], ["C", 0.495, 0.8358, 0.0134], ["C", 0.4974, 0.3334, 0.0141], ["C", 0.6628, 0.6669, 0.0127], ["C", 0.8322, 0.001, 0.013], ["C", 0.6671, 0.1679, 0.0147], ["C", 0.8328, 0.5022, 0.0148], ["C", 0.0022, 0.8347, 0.016], ["C", 0.9996, 0.3362, 0.0147], ["Si", 0.1671, 0.6673, 0.0572], ["Si", 0.3339, 0.0009, 0.0567], ["Si", 0.1668, 0.1671, 0.057], ["Si", 0.3333, 0.5003, 0.0562], ["Si", 0.4985, 0.8338, 0.0565], ["Si", 0.4991, 0.3331, 0.0568], ["Si", 0.6653, 0.6663, 0.0565], ["Si", 0.8329, 0.0002, 0.0567], ["Si", 0.6664, 0.1664, 0.0571], ["Si", 0.8335, 0.5004, 0.0574], ["Si", 0.0009, 0.8337, 0.0577], ["Si", 0.0, 0.3337, 0.0573], ["C", 0.1667, 0.5, 0.0711], ["C", 0.3333, 0.8333, 0.0711], ["C", 0.1667, 1.0, 0.0711], ["C", 0.3333, 0.3333, 0.0711], ["C", 0.5, 0.6667, 0.0711], ["C", 0.5, 0.1667, 0.0711], ["C", 0.6667, 0.5, 0.0711], ["C", 0.8333, 0.8333, 0.0711], ["C", 0.6667, 1.0, 0.0711], ["C", 0.8333, 0.3333, 0.0711], ["C", 0.0, 0.6667, 0.0711], ["C", 0.0, 0.1667, 0.0711], ["Si", 0.1667, 0.5, 0.114], ["Si", 0.3333, 0.8333, 0.114], ["Si", 0.1667, 1.0, 0.114], ["Si", 0.3333, 0.3333, 0.114], ["Si", 0.5, 0.6667, 0.114], ["Si", 0.5, 0.1667, 0.114], ["Si", 0.6667, 0.5, 0.114], ["Si", 0.8333, 0.8333, 0.114], ["Si", 0.6667, 1.0, 0.114], ["Si", 0.8333, 0.3333, 0.114], ["Si", 0.0, 0.6667, 0.114], ["Si", 0.0, 0.1667, 0.114], ["C", 0.1667, 0.6667, 0.1282], ["C", 0.3333, 0.0, 0.1282], ["C", 0.1667, 0.1667, 0.1282], ["C", 0.3333, 0.5, 0.1282], ["C", 0.5, 0.8333, 0.1282], ["C", 0.5, 0.3333, 0.1282], ["C", 0.6667, 0.6667, 0.1282], ["C", 0.8333, 0.0, 0.1282], ["C", 0.6667, 0.1667, 0.1282], ["C", 0.8333, 0.5, 0.1282], ["C", 0.0, 0.8333, 0.1282], ["C", 0.0, 0.3333, 0.1282], ["Si", 0.1667, 0.6667, 0.171], ["Si", 0.3333, 0.0, 0.171], ["Si", 0.1667, 0.1667, 0.171], ["Si", 0.3333, 0.5, 0.171], ["Si", 0.5, 0.8333, 0.171], ["Si", 0.5, 0.3333, 0.171], ["Si", 0.6667, 0.6667, 0.171], ["Si", 0.8333, 0.0, 0.171], ["Si", 0.6667, 0.1667, 0.171], ["Si", 0.8333, 0.5, 0.171], ["Si", 0.0, 0.8333, 0.171], ["Si", 0.0, 0.3333, 0.171], ["C", 1.0, 0.5, 0.1851], ["C", 0.1667, 0.8333, 0.1851], ["C", 0.0, 0.0, 0.1851], ["C", 0.1667, 0.3333, 0.1851], ["C", 0.3333, 0.6667, 0.1851], ["C", 0.3333, 0.1667, 0.1851], ["C", 0.5, 0.5, 0.1851], ["C", 0.6667, 0.8333, 0.1851], ["C", 0.5, 1.0, 0.1851], ["C", 0.6667, 0.3333, 0.1851], ["C", 0.8333, 0.6667, 0.1851], ["C", 0.8333, 0.1667, 0.1851], ["Si", 1.0, 0.5, 0.2279], ["Si", 0.1667, 0.8333, 0.2279], ["Si", 0.0, 0.0, 0.2279], ["Si", 0.1667, 0.3333, 0.2279], ["Si", 0.3333, 0.6667, 0.2279], ["Si", 0.3333, 0.1667, 0.2279], ["Si", 0.5, 0.5, 0.2279], ["Si", 0.6667, 0.8333, 0.2279], ["Si", 0.5, 1.0, 0.2279], ["Si", 0.6667, 0.3333, 0.2279], ["Si", 0.8333, 0.6667, 0.2279], ["Si", 0.8333, 0.1667, 0.2279], ["C", 0.1667, 0.6667, 0.2422], ["C", 0.3333, 0.0, 0.2422], ["C", 0.1667, 0.1667, 0.2422], ["C", 0.3333, 0.5, 0.2422], ["C", 0.5, 0.8333, 0.2422], ["C", 0.5, 0.3333, 0.2422], ["C", 0.6667, 0.6667, 0.2422], ["C", 0.8333, 0.0, 0.2422], ["C", 0.6667, 0.1667, 0.2422], ["C", 0.8333, 0.5, 0.2422], ["C", 0.0, 0.8333, 0.2422], ["C", 0.0, 0.3333, 0.2422], ["H", 0.1667, 0.6667, 0.2664], ["H", 0.3333, 0.0, 0.2664], ["H", 0.1667, 0.1667, 0.2664], ["H", 0.3333, 0.5, 0.2664], ["H", 0.5, 0.8333, 0.2664], ["H", 0.5, 0.3333, 0.2664], ["H", 0.6667, 0.6667, 0.2664], ["H", 0.8333, 0.0, 0.2664], ["H", 0.6667, 0.1667, 0.2664], ["H", 0.8333, 0.5, 0.2664], ["H", 0.0, 0.8333, 0.2664], ["H", 0.0, 0.3333, 0.2664], ["N", 0.1139, 0.1384, 0.9134], ["O", 0.2859, 0.2962, 0.8117], ["Be", 0.1408, 0.291, 0.9267], ["O", 0.6534, 0.9918, 0.8], ["Be", 0.1756, 0.3963, 0.8738], ["Be", 0.6773, 0.6785, 0.6706], ["O", 0.0134, 0.9834, 0.9645], ["La", 0.5434, 0.4096, 0.7922], ["O", 0.1304, 0.6654, 0.9119], ["La", 0.307, 0.5392, 0.8107], ["Be", 0.1973, 0.1774, 0.6713], ["Be", 0.8541, 0.6549, 0.7861], ["Be", 0.5362, 0.2228, 0.7106], ["O", 0.1454, 0.8265, 0.869], ["O", 0.4876, 0.4745, 0.9602], ["Be", 0.5343, 0.8426, 0.8137], ["O", 0.3826, 0.8108, 0.8854], ["Be", 0.1633, 0.6777, 0.9485], ["Be", 0.454, 0.1201, 0.7821], ["Be", 0.4133, 0.3178, 0.9418], ["N", 0.5837, 0.2122, 0.8061], ["Be", 0.0198, 0.721, 0.8931], ["N", 0.4243, 0.325, 0.9053], ["Be", 0.9746, 0.0906, 0.7614], ["Be", 0.4466, 0.908, 0.7482], ["Be", 0.9914, 0.3457, 0.9576], ["O", 0.8836, 0.2936, 0.8168], ["Be", 0.5482, 0.9413, 0.8863], ["N", 0.3849, 0.7685, 0.7267], ["N", 0.1843, 0.3336, 0.6603], ["N", 0.6888, 0.6847, 0.7077], ["N", 0.1056, 0.4731, 0.7781], ["Be", 0.0403, 0.1094, 0.8792], ["Be", 0.2107, 0.2248, 0.8413], ["O", 0.8549, 0.6856, 0.9653], ["O", 0.7913, 0.5085, 0.8109], ["O", 0.7184, 0.8581, 0.7598], ["O", 0.9789, 0.5066, 0.6589], ["Be", 0.2731, 0.1458, 0.8993], ["O", 0.0104, 0.8227, 0.7059], ["O", 0.8048, 0.5264, 0.7063], ["O", 0.308, 0.6667, 0.9611], ["O", 0.0853, 0.4826, 0.8599], ["Be", 0.2893, 0.4895, 0.6779], ["O", 0.0036, 0.6761, 0.7727], ["La", 0.0011, 0.2604, 0.6977], ["Be", 0.7239, 0.2415, 0.6735], ["Be", 0.6173, 0.7153, 0.7804], ["Be", 0.3898, 0.6217, 0.7367], ["O", 0.0126, 0.5019, 0.9634], ["Be", 0.4124, 0.86, 0.8513], ["Be", 0.1924, 0.9597, 0.8492], ["O", 0.9108, 0.796, 0.8131], ["La", 0.5436, 0.2216, 0.8703], ["Be", 0.7127, 0.9988, 0.7654], ["Be", 0.1485, 0.4737, 0.7426], ["O", 0.7163, 0.6357, 0.7686], ["Be", 0.6106, 0.0871, 0.8198], ["N", 0.7191, 0.2476, 0.7094], ["Be", 0.9955, 0.3312, 0.8427], ["O", 0.5436, 0.4341, 0.8495], ["N", 0.8385, 0.6763, 0.659], ["N", 0.0742, 0.2393, 0.8537], ["Be", 0.2333, 0.1778, 0.7876], ["La", 0.7368, 0.6715, 0.8528], ["O", 0.1384, 0.4154, 0.9093], ["O", 0.8862, 0.5917, 0.8755], ["La", 0.0377, 0.6375, 0.828], ["O", 0.6915, 0.3526, 0.6559], ["Be", 0.0536, 0.9095, 0.7989], ["N", 0.2702, 0.4685, 0.7174], ["N", 0.1907, 0.8726, 0.6599], ["O", 0.8988, 0.9603, 0.87], ["O", 0.3451, 0.4932, 0.8691], ["O", 0.0363, 0.018, 0.6588], ["O", 0.456, 0.6029, 0.7677], ["O", 0.1849, 0.1831, 0.7094], ["N", 0.3172, 0.1604, 0.96], ["La", 0.7405, 0.5109, 0.9249], ["Be", 0.6424, 0.5132, 0.7121], ["O", 0.6666, 0.3337, 0.9649], ["O", 0.8472, 0.1987, 0.9628], ["Be", 0.3276, 0.3411, 0.7163], ["O", 0.6544, 0.6664, 0.9032], ["O", 0.3631, 0.1888, 0.7696], ["N", 0.5692, 0.0136, 0.8536], ["N", 0.5106, 0.0294, 0.9591], ["O", 0.4077, 0.0597, 0.7068], ["O", 0.6639, 0.8106, 0.6562], ["O", 0.2448, 0.1167, 0.86], ["Be", 0.6353, 0.1994, 0.9443], ["Be", 0.3599, 0.0365, 0.6709], ["Be", 0.4706, 0.3483, 0.6735], ["O", 0.1921, 0.9199, 0.8147], ["Be", 0.5865, 0.9415, 0.9463], ["O", 0.1324, 0.3235, 0.9621], ["La", 0.1728, 0.6903, 0.6938], ["La", 0.837, 0.9124, 0.9223], ["Be", 0.0122, 0.8039, 0.9504], ["N", 0.8828, 0.1618, 0.7572], ["La", 0.5802, 0.9063, 0.6948], ["Be", 0.1522, 0.0941, 0.9461], ["O", 0.6807, 0.2639, 0.912], ["O", 0.9643, 0.7873, 0.9169], ["N", 0.0685, 0.0478, 0.7804], ["La", 0.1998, 0.9943, 0.7349], ["Be", 0.8315, 0.4115, 0.7236], ["La", 0.4326, 0.632, 0.9179], ["N", 0.3519, 0.1871, 0.6587], ["Be", 0.2623, 0.8522, 0.8953], ["Be", 0.8297, 0.5159, 0.6693], ["Be", 0.3058, 0.8792, 0.8014], ["Be", 0.7246, 0.7388, 0.7409], ["Be", 0.4375, 0.4196, 0.8755], ["O", 0.3695, 0.9562, 0.7714], ["O", 0.3289, 0.6405, 0.66], ["La", 0.8691, 0.0273, 0.8227], ["Be", 0.1016, 0.5275, 0.895], ["O", 0.813, 0.1739, 0.6581], ["O", 0.5221, 0.5049, 0.657], ["O", 0.0151, 0.4786, 0.7249], ["O", 0.6457, 0.8462, 0.963], ["O", 0.8214, 0.3709, 0.7647], ["Be", 0.7417, 0.1861, 0.7416], ["N", 0.4945, 0.3577, 0.7109], ["O", 0.3194, 0.0139, 0.909], ["Be", 0.9962, 0.5304, 0.7625], ["O", 0.6238, 0.9283, 0.9134], ["N", 0.1715, 0.8314, 0.9614], ["O", 0.6089, 0.0257, 0.7449], ["O", 0.5978, 0.7376, 0.8163], ["Be", 0.8512, 0.6979, 0.6987], ["Be", 0.3366, 0.0086, 0.9456], ["Be", 0.0372, 0.8688, 0.671], ["O", 0.4974, 0.0155, 0.6567], ["Be", 0.9434, 0.3165, 0.7793], ["Be", 0.7634, 0.344, 0.8008], ["N", 0.3557, 0.7827, 0.8194]]}, "structure_after_r2scan": {"lattice_angstrom": [[9.228, 5.328, 0.0], [-9.228, 5.328, 0.0], [0.0, 0.0, 44.188]], "sites_fractional": [["Si", 0.9983, 0.5012, 0.621], ["Si", 0.1744, 0.8414, 0.6216], ["Si", 0.0074, 0.0037, 0.6207], ["Si", 0.1704, 0.3328, 0.6212], ["Si", 0.3332, 0.6608, 0.6218], ["Si", 0.3386, 0.1708, 0.6197], ["Si", 0.5055, 0.501, 0.6192], ["Si", 0.6679, 0.8301, 0.6198], ["Si", 0.5006, 0.0025, 0.6191], ["Si", 0.671, 0.3368, 0.6179], ["Si", 0.8381, 0.6717, 0.6203], ["Si", 0.832, 0.1672, 0.62], ["C", 0.169, 0.6676, 0.6079], ["C", 0.337, 0.0033, 0.6049], ["C", 0.1695, 0.1684, 0.6054], ["C", 0.3365, 0.4997, 0.6062], ["C", 0.4999, 0.8322, 0.6074], ["C", 0.5044, 0.3357, 0.605], ["C", 0.6698, 0.6675, 0.605], ["C", 0.836, 0.0011, 0.6075], ["C", 0.6682, 0.1678, 0.6052], ["C", 0.8364, 0.5037, 0.6051], ["C", 0.0046, 0.8368, 0.6061], ["C", 0.0015, 0.3346, 0.6074], ["Si", 0.167, 0.6668, 0.5641], ["Si", 0.3334, 0.0004, 0.563], ["Si", 0.167, 0.1667, 0.5632], ["Si", 0.3337, 0.4999, 0.5634], ["Si", 0.4992, 0.8324, 0.5637], ["Si", 0.5006, 0.3336, 0.5627], ["Si", 0.6672, 0.6665, 0.5629], ["Si", 0.8342, 0.0002, 0.5637], ["Si", 0.6667, 0.1668, 0.5627], ["Si", 0.8341, 0.501, 0.5629], ["Si", 0.001, 0.8341, 0.5635], ["Si", 0.0003, 0.3337, 0.5638], ["C", 0.1667, 0.5, 0.5491], ["C", 0.3333, 0.8333, 0.5491], ["C", 0.1667, 1.0, 0.5491], ["C", 0.3333, 0.3333, 0.5491], ["C", 0.5, 0.6667, 0.5491], ["C", 0.5, 0.1667, 0.5491], ["C", 0.6667, 0.5, 0.5491], ["C", 0.8333, 0.8333, 0.5491], ["C", 0.6667, 1.0, 0.5491], ["C", 0.8333, 0.3333, 0.5491], ["C", 0.0, 0.6667, 0.5491], ["C", 0.0, 0.1667, 0.5491], ["Si", 0.1667, 0.5, 0.5062], ["Si", 0.3333, 0.8333, 0.5062], ["Si", 0.1667, 1.0, 0.5062], ["Si", 0.3333, 0.3333, 0.5062], ["Si", 0.5, 0.6667, 0.5062], ["Si", 0.5, 0.1667, 0.5062], ["Si", 0.6667, 0.5, 0.5062], ["Si", 0.8333, 0.8333, 0.5062], ["Si", 0.6667, 1.0, 0.5062], ["Si", 0.8333, 0.3333, 0.5062], ["Si", 0.0, 0.6667, 0.5062], ["Si", 0.0, 0.1667, 0.5062], ["C", 0.1667, 0.6667, 0.4919], ["C", 0.3333, 0.0, 0.4919], ["C", 0.1667, 0.1667, 0.4919], ["C", 0.3333, 0.5, 0.4919], ["C", 0.5, 0.8333, 0.4919], ["C", 0.5, 0.3333, 0.4919], ["C", 0.6667, 0.6667, 0.4919], ["C", 0.8333, 0.0, 0.4919], ["C", 0.6667, 0.1667, 0.4919], ["C", 0.8333, 0.5, 0.4919], ["C", 0.0, 0.8333, 0.4919], ["C", 0.0, 0.3333, 0.4919], ["Si", 0.1667, 0.6667, 0.4492], ["Si", 0.3333, 0.0, 0.4492], ["Si", 0.1667, 0.1667, 0.4492], ["Si", 0.3333, 0.5, 0.4492], ["Si", 0.5, 0.8333, 0.4492], ["Si", 0.5, 0.3333, 0.4492], ["Si", 0.6667, 0.6667, 0.4492], ["Si", 0.8333, 0.0, 0.4492], ["Si", 0.6667, 0.1667, 0.4492], ["Si", 0.8333, 0.5, 0.4492], ["Si", 0.0, 0.8333, 0.4492], ["Si", 0.0, 0.3333, 0.4492], ["C", 1.0, 0.5, 0.4351], ["C", 0.1667, 0.8333, 0.4351], ["C", 0.0, 0.0, 0.4351], ["C", 0.1667, 0.3333, 0.4351], ["C", 0.3333, 0.6667, 0.4351], ["C", 0.3333, 0.1667, 0.4351], ["C", 0.5, 0.5, 0.4351], ["C", 0.6667, 0.8333, 0.4351], ["C", 0.5, 1.0, 0.4351], ["C", 0.6667, 0.3333, 0.4351], ["C", 0.8333, 0.6667, 0.4351], ["C", 0.8333, 0.1667, 0.4351], ["Si", 1.0, 0.5, 0.3922], ["Si", 0.1667, 0.8333, 0.3922], ["Si", 0.0, 0.0, 0.3922], ["Si", 0.1667, 0.3333, 0.3922], ["Si", 0.3333, 0.6667, 0.3922], ["Si", 0.3333, 0.1667, 0.3922], ["Si", 0.5, 0.5, 0.3922], ["Si", 0.6667, 0.8333, 0.3922], ["Si", 0.5, 1.0, 0.3922], ["Si", 0.6667, 0.3333, 0.3922], ["Si", 0.8333, 0.6667, 0.3922], ["Si", 0.8333, 0.1667, 0.3922], ["C", 0.1667, 0.6667, 0.378], ["C", 0.3333, 0.0, 0.378], ["C", 0.1667, 0.1667, 0.378], ["C", 0.3333, 0.5, 0.378], ["C", 0.5, 0.8333, 0.378], ["C", 0.5, 0.3333, 0.378], ["C", 0.6667, 0.6667, 0.378], ["C", 0.8333, 0.0, 0.378], ["C", 0.6667, 0.1667, 0.378], ["C", 0.8333, 0.5, 0.378], ["C", 0.0, 0.8333, 0.378], ["C", 0.0, 0.3333, 0.378], ["H", 0.1667, 0.6667, 0.3538], ["H", 0.3333, 0.0, 0.3538], ["H", 0.1667, 0.1667, 0.3538], ["H", 0.3333, 0.5, 0.3538], ["H", 0.5, 0.8333, 0.3538], ["H", 0.5, 0.3333, 0.3538], ["H", 0.6667, 0.6667, 0.3538], ["H", 0.8333, 0.0, 0.3538], ["H", 0.6667, 0.1667, 0.3538], ["H", 0.8333, 0.5, 0.3538], ["H", 0.0, 0.8333, 0.3538], ["H", 0.0, 0.3333, 0.3538], ["Si", 0.9987, 0.5014, 0.0016], ["Si", 0.1673, 0.832, 0.9997], ["Si", 0.9977, 0.9937, 0.0017], ["Si", 0.1608, 0.3281, 0.9999], ["Si", 0.3269, 0.665, 0.9986], ["Si", 0.3276, 0.1614, 0.9989], ["Si", 0.4948, 0.4916, 0.998], ["Si", 0.6587, 0.8312, 0.0002], ["Si", 0.4982, 0.0037, 0.9983], ["Si", 0.6631, 0.3304, 0.0016], ["Si", 0.8331, 0.6671, 0.002], ["Si", 0.8302, 0.1672, 0.0], ["C", 0.1646, 0.6652, 0.0149], ["C", 0.3318, 0.9993, 0.0142], ["C", 0.163, 0.1646, 0.0142], ["C", 0.3303, 0.4975, 0.012], ["C", 0.4935, 0.8322, 0.0135], ["C", 0.4953, 0.3295, 0.0141], ["C", 0.661, 0.6632, 0.0128], ["C", 0.8301, 0.998, 0.0132], ["C", 0.6651, 0.165, 0.0148], ["C", 0.8307, 0.4985, 0.0147], ["C", 0.9997, 0.8311, 0.0158], ["C", 0.9979, 0.3326, 0.0147], ["Si", 0.1667, 0.6668, 0.0572], ["Si", 0.3333, 0.9999, 0.0566], ["Si", 0.1664, 0.1665, 0.057], ["Si", 0.3329, 0.4996, 0.0561], ["Si", 0.4981, 0.8332, 0.0565], ["Si", 0.4986, 0.3323, 0.0567], ["Si", 0.6649, 0.6656, 0.0565], ["Si", 0.8326, 0.9998, 0.0567], ["Si", 0.666, 0.1658, 0.0571], ["Si", 0.8332, 0.4997, 0.0573], ["Si", 0.0006, 0.8331, 0.0576], ["Si", 0.9997, 0.3331, 0.0573], ["C", 0.1667, 0.5, 0.0711], ["C", 0.3333, 0.8333, 0.0711], ["C", 0.1667, 1.0, 0.0711], ["C", 0.3333, 0.3333, 0.0711], ["C", 0.5, 0.6667, 0.0711], ["C", 0.5, 0.1667, 0.0711], ["C", 0.6667, 0.5, 0.0711], ["C", 0.8333, 0.8333, 0.0711], ["C", 0.6667, 1.0, 0.0711], ["C", 0.8333, 0.3333, 0.0711], ["C", 0.0, 0.6667, 0.0711], ["C", 0.0, 0.1667, 0.0711], ["Si", 0.1667, 0.5, 0.114], ["Si", 0.3333, 0.8333, 0.114], ["Si", 0.1667, 1.0, 0.114], ["Si", 0.3333, 0.3333, 0.114], ["Si", 0.5, 0.6667, 0.114], ["Si", 0.5, 0.1667, 0.114], ["Si", 0.6667, 0.5, 0.114], ["Si", 0.8333, 0.8333, 0.114], ["Si", 0.6667, 1.0, 0.114], ["Si", 0.8333, 0.3333, 0.114], ["Si", 0.0, 0.6667, 0.114], ["Si", 0.0, 0.1667, 0.114], ["C", 0.1667, 0.6667, 0.1282], ["C", 0.3333, 0.0, 0.1282], ["C", 0.1667, 0.1667, 0.1282], ["C", 0.3333, 0.5, 0.1282], ["C", 0.5, 0.8333, 0.1282], ["C", 0.5, 0.3333, 0.1282], ["C", 0.6667, 0.6667, 0.1282], ["C", 0.8333, 0.0, 0.1282], ["C", 0.6667, 0.1667, 0.1282], ["C", 0.8333, 0.5, 0.1282], ["C", 0.0, 0.8333, 0.1282], ["C", 0.0, 0.3333, 0.1282], ["Si", 0.1667, 0.6667, 0.171], ["Si", 0.3333, 0.0, 0.171], ["Si", 0.1667, 0.1667, 0.171], ["Si", 0.3333, 0.5, 0.171], ["Si", 0.5, 0.8333, 0.171], ["Si", 0.5, 0.3333, 0.171], ["Si", 0.6667, 0.6667, 0.171], ["Si", 0.8333, 0.0, 0.171], ["Si", 0.6667, 0.1667, 0.171], ["Si", 0.8333, 0.5, 0.171], ["Si", 0.0, 0.8333, 0.171], ["Si", 0.0, 0.3333, 0.171], ["C", 1.0, 0.5, 0.1851], ["C", 0.1667, 0.8333, 0.1851], ["C", 0.0, 0.0, 0.1851], ["C", 0.1667, 0.3333, 0.1851], ["C", 0.3333, 0.6667, 0.1851], ["C", 0.3333, 0.1667, 0.1851], ["C", 0.5, 0.5, 0.1851], ["C", 0.6667, 0.8333, 0.1851], ["C", 0.5, 1.0, 0.1851], ["C", 0.6667, 0.3333, 0.1851], ["C", 0.8333, 0.6667, 0.1851], ["C", 0.8333, 0.1667, 0.1851], ["Si", 1.0, 0.5, 0.2279], ["Si", 0.1667, 0.8333, 0.2279], ["Si", 0.0, 0.0, 0.2279], ["Si", 0.1667, 0.3333, 0.2279], ["Si", 0.3333, 0.6667, 0.2279], ["Si", 0.3333, 0.1667, 0.2279], ["Si", 0.5, 0.5, 0.2279], ["Si", 0.6667, 0.8333, 0.2279], ["Si", 0.5, 1.0, 0.2279], ["Si", 0.6667, 0.3333, 0.2279], ["Si", 0.8333, 0.6667, 0.2279], ["Si", 0.8333, 0.1667, 0.2279], ["C", 0.1667, 0.6667, 0.2422], ["C", 0.3333, 0.0, 0.2422], ["C", 0.1667, 0.1667, 0.2422], ["C", 0.3333, 0.5, 0.2422], ["C", 0.5, 0.8333, 0.2422], ["C", 0.5, 0.3333, 0.2422], ["C", 0.6667, 0.6667, 0.2422], ["C", 0.8333, 0.0, 0.2422], ["C", 0.6667, 0.1667, 0.2422], ["C", 0.8333, 0.5, 0.2422], ["C", 0.0, 0.8333, 0.2422], ["C", 0.0, 0.3333, 0.2422], ["H", 0.1667, 0.6667, 0.2664], ["H", 0.3333, 0.0, 0.2664], ["H", 0.1667, 0.1667, 0.2664], ["H", 0.3333, 0.5, 0.2664], ["H", 0.5, 0.8333, 0.2664], ["H", 0.5, 0.3333, 0.2664], ["H", 0.6667, 0.6667, 0.2664], ["H", 0.8333, 0.0, 0.2664], ["H", 0.6667, 0.1667, 0.2664], ["H", 0.8333, 0.5, 0.2664], ["H", 0.0, 0.8333, 0.2664], ["H", 0.0, 0.3333, 0.2664], ["N", 0.1077, 0.125, 0.9133], ["O", 0.2769, 0.2801, 0.8115], ["Be", 0.1327, 0.2774, 0.9266], ["O", 0.6452, 0.9749, 0.8002], ["Be", 0.1659, 0.3799, 0.8735], ["Be", 0.6727, 0.6715, 0.6705], ["O", 0.0066, 0.9779, 0.9646], ["La", 0.5351, 0.3939, 0.7934], ["O", 0.1201, 0.6498, 0.912], ["La", 0.2981, 0.5228, 0.8101], ["Be", 0.1933, 0.1707, 0.6706], ["Be", 0.8446, 0.6352, 0.7862], ["Be", 0.5323, 0.2129, 0.7102], ["O", 0.1396, 0.8142, 0.8692], ["O", 0.4838, 0.4682, 0.9602], ["Be", 0.5267, 0.8258, 0.8141], ["O", 0.371, 0.7918, 0.8851], ["Be", 0.1587, 0.6684, 0.9485], ["Be", 0.4451, 0.1044, 0.7822], ["Be", 0.4098, 0.3079, 0.9422], ["N", 0.5756, 0.195, 0.806], ["Be", 0.0141, 0.708, 0.8931], ["N", 0.4168, 0.3143, 0.9058], ["Be", 0.9693, 0.0763, 0.7617], ["Be", 0.4402, 0.8969, 0.7485], ["Be", 0.9899, 0.3403, 0.9582], ["O", 0.8738, 0.2751, 0.8167], ["Be", 0.536, 0.9207, 0.8862], ["N", 0.38, 0.7585, 0.7264], ["N", 0.1804, 0.3263, 0.6599], ["N", 0.6844, 0.6744, 0.7076], ["N", 0.0962, 0.4535, 0.7778], ["Be", 0.0375, 0.0923, 0.8785], ["Be", 0.2016, 0.2117, 0.8412], ["O", 0.8506, 0.6782, 0.9652], ["O", 0.7832, 0.4903, 0.8107], ["O", 0.7098, 0.8422, 0.7601], ["O", 0.9756, 0.5, 0.6587], ["Be", 0.266, 0.1345, 0.8996], ["O", 0.0049, 0.8129, 0.7059], ["O", 0.8011, 0.5162, 0.7059], ["O", 0.3069, 0.662, 0.961], ["O", 0.0762, 0.4665, 0.8597], ["Be", 0.2826, 0.4815, 0.6774], ["O", 0.9916, 0.6529, 0.7728], ["La", 0.9947, 0.2476, 0.6972], ["Be", 0.7176, 0.231, 0.6726], ["Be", 0.6088, 0.6991, 0.7803], ["Be", 0.384, 0.6114, 0.7363], ["O", 0.0116, 0.4969, 0.9635], ["Be", 0.4025, 0.8423, 0.851], ["Be", 0.1826, 0.9457, 0.8492], ["O", 0.9047, 0.7779, 0.8129], ["La", 0.5381, 0.2051, 0.8717], ["Be", 0.7039, 0.9834, 0.7654], ["Be", 0.1428, 0.4615, 0.7422], ["O", 0.7075, 0.6189, 0.7687], ["Be", 0.6023, 0.0701, 0.82], ["N", 0.7153, 0.2344, 0.7089], ["Be", 0.9851, 0.3139, 0.8428], ["O", 0.5373, 0.4176, 0.8499], ["N", 0.838, 0.6719, 0.659], ["N", 0.0629, 0.2225, 0.8535], ["Be", 0.227, 0.162, 0.7875], ["La", 0.7298, 0.6578, 0.8529], ["O", 0.1313, 0.4014, 0.9089], ["O", 0.8797, 0.579, 0.8754], ["La", 0.03, 0.6229, 0.828], ["O", 0.6883, 0.3463, 0.6558], ["Be", 0.0471, 0.8931, 0.7985], ["N", 0.2629, 0.4586, 0.7168], ["N", 0.1871, 0.8669, 0.66], ["O", 0.8935, 0.9424, 0.8695], ["O", 0.3345, 0.4729, 0.8682], ["O", 0.0313, 0.0112, 0.6586], ["O", 0.4484, 0.5885, 0.7671], ["O", 0.1809, 0.175, 0.7087], ["N", 0.3126, 0.1508, 0.9599], ["La", 0.7372, 0.5026, 0.9249], ["Be", 0.6382, 0.5031, 0.7121], ["O", 0.6618, 0.3267, 0.9647], ["O", 0.844, 0.195, 0.9627], ["Be", 0.3234, 0.3324, 0.7157], ["O", 0.6484, 0.6549, 0.9032], ["O", 0.3583, 0.1766, 0.7696], ["N", 0.5597, 0.9951, 0.8537], ["N", 0.5079, 0.0219, 0.9589], ["O", 0.4053, 0.0504, 0.7063], ["O", 0.6616, 0.8068, 0.6566], ["O", 0.2298, 0.1013, 0.8602], ["Be", 0.6349, 0.1911, 0.9449], ["Be", 0.3556, 0.0297, 0.6704], ["Be", 0.469, 0.3416, 0.6728], ["O", 0.1849, 0.9053, 0.8149], ["Be", 0.5782, 0.9275, 0.9464], ["O", 0.1298, 0.317, 0.962], ["La", 0.1651, 0.6812, 0.6936], ["La", 0.8316, 0.9026, 0.9223], ["Be", 0.0069, 0.7916, 0.95], ["N", 0.8753, 0.144, 0.7568], ["La", 0.576, 0.9036, 0.6951], ["Be", 0.1464, 0.0839, 0.9464], ["O", 0.6801, 0.2542, 0.9122], ["O", 0.9585, 0.7755, 0.9167], ["N", 0.0626, 0.032, 0.7803], ["La", 0.1975, 0.9886, 0.7334], ["Be", 0.828, 0.4, 0.722], ["La", 0.4247, 0.6134, 0.9187], ["N", 0.3485, 0.1809, 0.6584], ["Be", 0.2572, 0.8414, 0.8952], ["Be", 0.8264, 0.5087, 0.6688], ["Be", 0.2967, 0.8636, 0.8011], ["Be", 0.7172, 0.724, 0.7411], ["Be", 0.4296, 0.404, 0.8753], ["O", 0.3592, 0.9412, 0.7712], ["O", 0.3233, 0.6344, 0.6598], ["La", 0.8617, 0.0106, 0.8224], ["Be", 0.0931, 0.5127, 0.8949], ["O", 0.8108, 0.1669, 0.6576], ["O", 0.5213, 0.5001, 0.6569], ["O", 0.0076, 0.4656, 0.7248], ["O", 0.6434, 0.8388, 0.9633], ["O", 0.8119, 0.3483, 0.7646], ["Be", 0.7368, 0.1774, 0.7423], ["N", 0.4907, 0.3477, 0.7103], ["O", 0.3175, 0.004, 0.9086], ["Be", 0.9854, 0.5092, 0.7624], ["O", 0.6104, 0.9089, 0.9136], ["N", 0.1677, 0.8243, 0.9609], ["O", 0.6019, 0.0156, 0.7455], ["O", 0.5897, 0.72, 0.8162], ["Be", 0.846, 0.6883, 0.6988], ["Be", 0.3339, 0.0006, 0.9456], ["Be", 0.0293, 0.8581, 0.6706], ["O", 0.4972, 0.0136, 0.6564], ["Be", 0.9341, 0.2978, 0.7792], ["Be", 0.7544, 0.3252, 0.8009], ["N", 0.3476, 0.7669, 0.8189]]}, "definitions": "The barrier for holes is the channel's valence edge less the insulator's, and that for electrons is the insulator's conduction edge less the channel's. By our own rule, the glass's valence edge passes over one filled level for every 20 anions, which in oxides usually puts it 0.2 to 0.7 eV under the highest, and with nitrogen can put it further. Its conduction edge passes over up to as many empty levels that are spread over fewer than ten atoms.", "run_times": ["r²SCAN and HSE06 on the channel's crystal (8 atoms): 8 s on 16 vCPUs (Intel Xeon).", "melt, quench and vibrations of the glass with PET-MAD, 6 runs (137 atoms): 2,754 to 4,425 s each on 4 vCPUs (AMD EPYC).", "r²SCAN relaxation of the glass in the DFT code, 6 runs (137 atoms): 261 to 776 s each on 16 vCPUs (Intel Xeon).", "levels of the glass in the DFT code, once with HSE06 and twice with dielectric-dependent PBE0, 6 runs (137 atoms): 295 to 473 s each on 16 vCPUs (Intel Xeon).", "melt and quench of the insulator on the channel with PET-MAD, 10 runs (306 atoms): 993 to 2,965 s each on 16 vCPUs (AMD EPYC, Intel Xeon).", "r²SCAN relaxation of the stack in the DFT code, 10 runs (402 atoms): 225 to 844 s each on 16 vCPUs (Intel Xeon)."]}